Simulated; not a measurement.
{"title": "First ligand exchange, on hydroxylated monoclinic ZrO₂(-111), with 2.3 terminal OH, 2.3 bridging OH and 2.3 H₂O per nm²: BCl₃ binds at O–H and loses Cl as HCl", "sort": "first ligand exchange", "process": "Steps of this sort occur in a precursor's half-cycle of atomic layer deposition. These molecules and this surface are one of many combinations that were calculated for comparison, and need not be a working process.", "equation": "O–H* + BCl₃ → O–BCl₂* + HCl", "notation": "A star marks what is bound to the surface.", "surface": "hydroxylated monoclinic ZrO₂(-111), with 2.3 terminal OH, 2.3 bridging OH and 2.3 H₂O per nm²", "molecules": ["BCl₃, boron trichloride", "HCl, hydrogen chloride"], "series": [{"series": "on several surfaces: BCl₃ binds at X–H and loses Cl as HCl", "what_changes": "the surface", "here": "hydroxylated monoclinic ZrO₂(-111), with 2.3 terminal OH, 2.3 bridging OH and 2.3 H₂O per nm²"}, {"series": "on hydroxylated monoclinic ZrO₂(-111), with 2.3 terminal OH, 2.3 bridging OH and 2.3 H₂O per nm²: MCl₃ binds at O–H and loses Cl as HCl", "what_changes": "the central atom M", "here": "B"}], "method": {"slab": "The slab was cut from the bulk crystal, with 3 trilayers, of which the lowest is held. Water was partly split on it, at places that were sought with the learned potential PET-MAD and ranked in r²SCAN+rVV10. Its back has the same ending, which is held too. The cell has r²SCAN+rVV10's own lattice constants. For this record DFT relaxed all but the 54 held atoms of the slab's 144 (Zr₃₆H₂₄O₈₄), in a periodic cell of 11.97 by 12.18 Å at 114° (1.33 nm²) that is 27.5 Å high. Any DFT that went into making the slab beforehand, as for its lattice constants, was done in our DFT code, another plane-wave PAW code.", "dft": "Plane-wave PAW DFT in VASP 6.6.1, with a cutoff of 500 eV, the Γ point alone, Gaussian smearing of 0.01 eV and a dipole correction. Each gas is one molecule in a box, at the same cutoff. The PAW datasets are VASP's B_GW, Cl_h, H_GW, O_GW_new and Zr_sv_GW, whose projectors are applied in real space on slabs. Structures were converged on r²SCAN+rVV10's own forces, to 0.03 eV/Å unless a doubt says otherwise, by our optimiser, in which a learned potential only chooses the next point. Each energy is then a single point from a fresh start, with its total moment held at a whole number. Where a closed shell on a slab had orbitals that polarise easily, or a narrow gap, a start with opposed moments was tried too, and a triplet if that won, if the gap was narrow or, in r²SCAN+rVV10, if one atom had filled and empty levels close together. A molecule with a small gap was tried at other total moments. Other methods began from r²SCAN+rVV10's moments, and on a slab kept an open shell's total. The lowest state is given, and that search can miss a lower one. The values in HSE06-D3(BJ), rev-vdW-DF2 and RPBE are such single points on r²SCAN+rVV10's structures, and not those methods' own minima or saddles. RPBE has no dispersion term, so can put a state that dispersion binds, as it does a large adsorbed molecule, far too high. Short launches in RPBE start each run, seed its spins, and print the charges of r²SCAN+rVV10's orbitals, which they then hold still. Their energies and forces, of which VASP can warn, aren't used.", "search": "Paths were searched with the potential PET-MAD (PET-MAD-S 1.6, learned from r²SCAN without spin), with D3(BJ) added. From 20 choices of reacting atoms it relaxed 222 poses with the bonds half made, tried to climb from 39 of them to saddles, and drove the bonds from 20 other starts, and found 11 paths, repeats included. The choices were of these sorts: at an OH₂ bonded to one Zr, with that group's own hydrogen; at an OH bonded to one Zr, with that group's own hydrogen; at an OH bonded to two Zr, with that group's own hydrogen; at an OH₂ bonded to one Zr, with the proton of a neighbour, an OH bonded to one Zr; at an OH bonded to two Zr, with the proton of a neighbour, an OH bonded to one Zr; at an OH bonded to one Zr, with the proton of a neighbour, an OH₂ bonded to one Zr; at an OH bonded to one Zr, with the proton of a neighbour, an OH bonded to two Zr. A second learned potential made 155 further searches for saddles and relaxed 200 poses of the adsorbed gas. 3 of the lowest paths were then tried in DFT. Each saddle has a negative curvature in DFT, and was followed down on both sides. A lower path, or another reaction altogether, may exist. Any barrier between the gas and the path's start wasn't searched for in DFT.", "zero_point_terms": "They are harmonic, from the vibrations of 11 atoms at and around the reacting bonds, with all the others held. Each is for r²SCAN+rVV10's own states, and needn't suit a method whose value is between others. DFT's are from central differences of 0.03 Å, which soften the turning of an X–H, so that a free H₂'s or HF's reads up to about 200i cm⁻¹. "}, "known_errors": ["This sort of step missed our check against measurements. Against 4 measured apparent activation energies, of silanes with silica's OH and of water with Al–CH₃, with zero-point terms added, r²SCAN+rVV10 was off by 0.27 eV on average (31% of their mean size), and too low in 2. On the same structures the error was 0.26 eV (30%) in HSE06-D3(BJ), 0.28 eV (33%) in rev-vdW-DF2, 0.48 eV (56%) in RPBE. Of 5 differences over 0.3 eV between those cases, r²SCAN+rVV10 had the right sign in 3, and was off by 0.45 eV (55%) on average. One reference was measured in supercritical CO₂, and one is our slope through two measured rates. No barrier of a metal precursor, or on a nitride, was checked. As a rough test of energies, one molecule's ligand exchanges in r²SCAN+rVV10 released this share of a whole cycle's measured heat, which includes the film's condensation: 72% for Al₂O₃. These checks, and any counts of repeated searches, are from calculations in our DFT code, another code. On our DFT code's structures for 81 cases, VASP's barriers and energies differed from that code's by a mean 0.016 eV in r²SCAN+rVV10 (1.4% of their mean size), by 0.009 eV or less in HSE06-D3(BJ) and RPBE (under 1%), and by 0.031 eV in rev-vdW-DF2 (3%). In the 38 quickest of 64 cases that were repeated whole, r²SCAN+rVV10's values differed by a median 0.013 eV (1%). But three of those searches ended with another path or site, and had values up to fourfold, or 1.5 eV, apart.", "In 97 random steps of this kind, searched with one potential, a second search with twice the tries found a path more than 0.1 eV lower, or one with no barrier, in 16, where barriers averaged 0.9 eV. Three slower ones hadn't ended, and neither search can find a mechanism that wasn't among its routes.", "In our DFT code, a finer k-mesh moved barriers and reaction energies by under 0.01 eV on average (under 1%), and by 0.17 eV at most.", "Energies are electronic ones, extrapolated to no smearing, with no zero-point, thermal or entropy terms and no spin–orbit coupling. They hold for this slab and coverage, and the slab's size wasn't varied for this case."], "doubts": ["Some of these results are doubtful; see the notes after them."], "reacting_bonds": {"site_and_mechanism": "at an OH bonded to one Zr, with the proton of a neighbour, an OH₂ bonded to one Zr", "bonds_to_form": ["H139–Cl147", "B145–O132"], "bonds_to_break": ["O133–H139"], "bonds_free_to_break_or_stay": ["B145–Cl147"]}, "outcome": "Two saddles were found on the path. The path's largest rise is from intermediate 1 to the products apart.", "values": [{"quantity": "barrier", "definition": "The energy of saddle 2 less that of intermediate 1. It's the path's largest rise from a minimum to a later saddle.", "eV": {"r²SCAN+rVV10": 0.58, "HSE06-D3(BJ)": 0.67, "rev-vdW-DF2": 0.51, "RPBE": 0.57}, "agreement": "The slab's 3 methods with dispersion span 0.16 eV, or 28% of r²SCAN+rVV10's value.", "zero_point_term_to_add_eV": {"r²SCAN+rVV10": -0.2}}, {"quantity": "saddle's energy from the gas", "definition": "The energy of saddle 1 less that of the reactants apart. It's negative where the saddle lies below the gas's level. In HSE06-D3(BJ) and RPBE, another of the path's saddles or minima gives a larger value, which is the one given.", "eV": {"r²SCAN+rVV10": -1.29, "HSE06-D3(BJ)": -1.31, "rev-vdW-DF2": -1.11, "RPBE": 0.05}, "agreement": "The slab's 3 methods with dispersion agree on the sign, and span 0.20 eV, or 16% of r²SCAN+rVV10's value. RPBE, without dispersion, has the opposite sign to r²SCAN+rVV10.", "zero_point_term_to_add_eV": {"r²SCAN+rVV10": 0.0}}, {"quantity": "reverse barrier, out of an earlier well", "definition": "The energy of saddle 1 less that of intermediate 1. It's the largest such rise on the way back from the path's end. In RPBE, another of the path's saddles or minima gives a larger value, which is the one given. Intermediate 1 comes before the step's own change is complete, and from the path's end back to it the largest rise is only 0.19 eV in r²SCAN+rVV10.", "eV": {"r²SCAN+rVV10": 0.63, "HSE06-D3(BJ)": 0.62, "rev-vdW-DF2": 0.56, "RPBE": 0.41}, "agreement": "The slab's 3 methods with dispersion span 0.07 eV, or 11% of r²SCAN+rVV10's value.", "zero_point_term_to_add_eV": {"r²SCAN+rVV10": -0.05}}, {"quantity": "largest rise", "definition": "Each method's own largest rise from one state to a later one, between the reactants and the products, among the states that it calculated. In r²SCAN+rVV10 it's from intermediate 1 to the products apart.", "eV": {"r²SCAN+rVV10": 0.93, "HSE06-D3(BJ)": 0.91, "rev-vdW-DF2": 0.79, "RPBE": 0.57}, "agreement": "The slab's 3 methods with dispersion span 0.14 eV, or 15% of r²SCAN+rVV10's value.", "zero_point_term_to_add_eV": {"r²SCAN+rVV10": -0.16}}, {"quantity": "adsorption energy", "definition": "The energy of the adsorbed complex less that of the reactants apart. It's negative where the gas binds. In that state O132–B145 formed already, though none of the step's bonds has parted. Only places near the reacting sites were searched.", "eV": {"r²SCAN+rVV10": -1.86, "HSE06-D3(BJ)": -1.96, "rev-vdW-DF2": -1.62, "RPBE": -0.41}, "agreement": "The slab's 3 methods with dispersion agree on the sign, and span 0.34 eV, or 18% of r²SCAN+rVV10's value. RPBE, without dispersion, has the same sign as r²SCAN+rVV10.", "zero_point_term_to_add_eV": {"r²SCAN+rVV10": 0.04}}, {"quantity": "reaction energy", "definition": "The energy of the products apart less that of the reactants apart. It's negative where the step releases energy. The surface after was relaxed from this path's end, and may not be in its lowest form.", "eV": {"r²SCAN+rVV10": -0.99, "HSE06-D3(BJ)": -1.07, "rev-vdW-DF2": -0.89, "RPBE": -0.39}, "agreement": "The slab's 3 methods with dispersion agree on the sign, and span 0.18 eV, or 18% of r²SCAN+rVV10's value. RPBE, without dispersion, has the same sign as r²SCAN+rVV10.", "zero_point_term_to_add_eV": {"r²SCAN+rVV10": -0.1}}, {"quantity": "reaction energy to the lowest product found", "definition": "The same equation's energy, to the lowest product of a separate search over sites and conformers, which a learned potential proposed and DFT relaxed. No path to that product was calculated. This case's series take this value. Its route or site, before it relaxed: at an OH₂ bonded to one Zr, with that group's own hydrogen. In it O135 is bonded to H136, B145 and Zr114; B145 is bonded to O135, O122, Cl147 and Cl148.", "eV": {"r²SCAN+rVV10": -1.67, "HSE06-D3(BJ)": -1.85, "rev-vdW-DF2": -1.51, "RPBE": -0.58}, "agreement": "The slab's 3 methods with dispersion agree on the sign, and span 0.34 eV, or 20% of r²SCAN+rVV10's value. RPBE, without dispersion, has the same sign as r²SCAN+rVV10."}, {"quantity": "reaction energy before anything leaves", "definition": "The energy of the path's end less that of the reactants apart.", "eV": {"r²SCAN+rVV10": -1.54, "HSE06-D3(BJ)": -1.61, "rev-vdW-DF2": -1.36, "RPBE": -0.36}, "agreement": "The slab's 3 methods with dispersion agree on the sign, and span 0.25 eV, or 16% of r²SCAN+rVV10's value. RPBE, without dispersion, has the same sign as r²SCAN+rVV10.", "zero_point_term_to_add_eV": {"r²SCAN+rVV10": -0.05}}, {"quantity": "desorption energy of what leaves", "definition": "The energy of the products apart less that of the path's end. It includes the surface's relaxation afterwards, and no barrier to it was searched for.", "eV": {"r²SCAN+rVV10": 0.55, "HSE06-D3(BJ)": 0.53, "rev-vdW-DF2": 0.48, "RPBE": -0.04}, "agreement": "The slab's 3 methods with dispersion agree on the sign, and span 0.07 eV, or 13% of r²SCAN+rVV10's value. RPBE, without dispersion, has the opposite sign to r²SCAN+rVV10.", "zero_point_term_to_add_eV": {"r²SCAN+rVV10": -0.05}}], "rate_constants": {"about": "log₁₀ of rates in s⁻¹ over one saddle at one site, by harmonic transition-state theory. Each takes its method's energies, and r²SCAN+rVV10's quantum vibrations of the atoms that the zero-point terms cover, with those under 50 cm⁻¹ raised to that. The spread is that of the methods with dispersion. It isn't the whole error, since tunnelling, other paths, anharmonic motion and the other atoms' entropy are left out. None is given where a barrier is too low for the theory, or from a molecule that the method binds by under 3kT. They haven't been checked against measurements, and aren't rates of growth or etching.", "tables": [{"of": "From intermediate 1 over saddle 2. The products lie above this saddle, so the whole step can be far slower.", "rates": [{"celsius": 100, "log10_per_second": {"r²SCAN+rVV10": 7.0, "HSE06-D3(BJ)": 5.7, "rev-vdW-DF2": 7.9, "RPBE": 7.0}, "spread_in_decades": 2.2}, {"celsius": 200, "log10_per_second": {"r²SCAN+rVV10": 8.1, "HSE06-D3(BJ)": 7.1, "rev-vdW-DF2": 8.8, "RPBE": 8.1}, "spread_in_decades": 1.7}, {"celsius": 300, "log10_per_second": {"r²SCAN+rVV10": 8.8, "HSE06-D3(BJ)": 8.0, "rev-vdW-DF2": 9.4, "RPBE": 8.8}, "spread_in_decades": 1.4}, {"celsius": 400, "log10_per_second": {"r²SCAN+rVV10": 9.3, "HSE06-D3(BJ)": 8.6, "rev-vdW-DF2": 9.8, "RPBE": 9.3}, "spread_in_decades": 1.2}]}, {"of": "Backwards from intermediate 1 over saddle 1. In RPBE another saddle or minimum gives a larger rise, so there the step is probably slower.", "rates": [{"celsius": 100, "log10_per_second": {"r²SCAN+rVV10": 4.4, "HSE06-D3(BJ)": 4.6, "rev-vdW-DF2": 5.4, "RPBE": null}, "spread_in_decades": 1.0}, {"celsius": 200, "log10_per_second": {"r²SCAN+rVV10": 6.0, "HSE06-D3(BJ)": 6.2, "rev-vdW-DF2": 6.8, "RPBE": null}, "spread_in_decades": 0.8}, {"celsius": 300, "log10_per_second": {"r²SCAN+rVV10": 7.1, "HSE06-D3(BJ)": 7.3, "rev-vdW-DF2": 7.8, "RPBE": null}, "spread_in_decades": 0.7}, {"celsius": 400, "log10_per_second": {"r²SCAN+rVV10": 7.8, "HSE06-D3(BJ)": 8.0, "rev-vdW-DF2": 8.4, "RPBE": null}, "spread_in_decades": 0.6}]}]}, "notes": ["DFT's first path began with a bond already parted or formed, and the way there raised its top to -1.29 eV from the reactants apart in r²SCAN+rVV10. It then tried the proposed paths that start whole and whose saddles lay below that. That gave a path whose saddles and end reach -1.29 eV, and whose last energy, with any further reactions, is -0.99 eV. It was less sound or not clearly better, so this record gives the first. The first's last energy is -0.99 eV.", "HSE06-D3(BJ)'s exact exchange is on VASP's coarser grid (PRECFOCK = Fast). "], "states": {"about": "All of these are r²SCAN+rVV10's, unless a key names another method. An atom's number is its place in the cell, and a bonded neighbour is any atom within about 1.3 times the sum of the covalent radii, which at a saddle can be a mere contact. Energies count from the surface before the step, with any arriving gas far away. An imaginary wavenumber is from DFT's curvature along a direction that the optimiser's model gave, so its size is roughly a lower limit. Stiff vibrations are the harmonic ones above 1300 cm⁻¹, of the atoms around the reacting bonds alone. A slab's gap and edges are those of the whole thin slab at its k-points, surface states and underside included, so they aren't the material's own. Where a molecule has no bound empty level, its LUMO is a state of its box. The dipole is the whole cell's, and is positive where its positive end is on top. Bader's charges are from VASP's smooth valence density, in basins that critic2 found, and in tests lay up to 0.23 e from those of our DFT code (about 6% of Si's, and 10% of H's). ", "in_order": [{"state": "the surface before the step", "is": "a minimum", "lengths_Å": {"O133–H139": 0.97}, "stiff_vibrations_per_cm": [1656, 2920, 3723, 3794], "bonded_neighbours_Å": {"O132": "H143 0.96, Zr104 2.11", "O133": "H139 0.97, H137 1.01, Zr112 2.32", "H139": "O133 0.97"}, "bader_charges_e": {"O132": -1.32, "O133": -1.33, "H139": 0.66}, "gap_eV": {"r²SCAN+rVV10": 4.48, "HSE06-D3(BJ)": 5.58}, "band_edges_from_the_vacuum_eV": {"r²SCAN+rVV10": {"highest_filled": -6.65, "lowest_empty": -2.17}, "HSE06-D3(BJ)": {"highest_filled": -7.37, "lowest_empty": -1.79}}, "dipole_e_Å": -0.01}, {"state": "the arriving gas", "is": "a molecule of BCl₃", "lengths_Å": {"B145–Cl147": 1.74}, "bonded_neighbours_Å": {"B145": "Cl146 1.74, Cl147 1.74, Cl148 1.74", "Cl147": "B145 1.74"}, "bader_charges_e": {"B145": 2.09, "Cl147": -0.7}, "homo_lumo_gap_eV": {"r²SCAN+rVV10": 5.67, "HSE06-D3(BJ)": 6.54}}, {"state": "the adsorbed complex", "is": "a minimum off the path, the lowest that was found with the gas whole, which may lie at another site", "energy_eV": -1.86, "lengths_Å": {"B145–Cl147": 1.86, "B145–O132": 1.44, "Cl146–Zr116": 3.01}, "stiff_vibrations_per_cm": [1566, 3569, 3642, 3712], "bonded_neighbours_Å": {"Zr116": "O92 2.04, O109 2.09, O95 2.17, O122 2.18, O124 2.19, O119 2.20, Cl146 3.01", "O132": "H143 0.97, B145 1.44, Zr104 2.28", "B145": "O132 1.44, Cl147 1.86, Cl146 1.88, Cl148 1.90", "Cl146": "B145 1.88, Zr116 3.01", "Cl147": "B145 1.86"}, "bader_charges_e": {"Zr116": 2.69, "O132": -1.48, "B145": 2.14, "Cl146": -0.7, "Cl147": -0.71, "sum over the atoms from the gas": 0.01}, "gap_eV": {"r²SCAN+rVV10": 4.45, "HSE06-D3(BJ)": 5.55}, "dipole_e_Å": -0.25, "other_bonds_since_the_reactants": "Zr116–Cl146 formed"}, {"state": "the path's start", "is": "a minimum", "energy_eV": -1.67, "lengths_Å": {"H139–Cl147": 2.17, "B145–O132": 1.43, "O133–H139": 0.98, "B145–Cl147": 1.94}, "other_bonds_since_the_reactants": "Zr116–Cl146 formed"}, {"state": "saddle 1", "is": "a saddle", "energy_eV": -1.29, "lengths_Å": {"H139–Cl147": 1.77, "B145–O132": 1.35, "O133–H139": 1.06, "B145–Cl147": 3.3}, "angles_deg": {"O133–H139–Cl147": 167, "B145–Cl147–H139": 72, "Cl147–B145–O132": 84}, "stiff_vibrations_per_cm": [1312, 1534, 2214, 3014, 3775], "bonded_neighbours_Å": {"O132": "H143 1.01, B145 1.35, Zr104 2.42", "O133": "H137 0.96, H139 1.06, Zr112 2.34", "H139": "O133 1.06", "B145": "O132 1.35, Cl148 1.74, Cl146 1.77", "Cl147": "none"}, "bader_charges_e": {"O132": -1.52, "O133": -1.32, "H139": 0.63, "B145": 2.2, "Cl147": -0.73}, "gap_eV": {"r²SCAN+rVV10": 4.12, "HSE06-D3(BJ)": 5.08}, "dipole_e_Å": -0.44, "other_bonds_since_the_reactants": "Zr116–Cl146 formed"}, {"state": "intermediate 1", "is": "a minimum", "energy_eV": -1.92, "lengths_Å": {"H139–Cl147": 2.26, "B145–O132": 1.34, "O133–H139": 0.99, "B145–Cl147": 5.02}, "stiff_vibrations_per_cm": [1333, 1614, 3159, 3276, 3781], "bonded_neighbours_Å": {"O132": "H143 1.00, B145 1.34, Zr104 2.71", "O133": "H137 0.97, H139 0.99, Zr112 2.46", "H139": "O133 0.99", "B145": "O132 1.34, Cl148 1.75, Cl146 1.77", "Cl147": "Zr115 2.63"}, "bader_charges_e": {"O132": -1.5, "O133": -1.32, "H139": 0.69, "B145": 2.19, "Cl147": -0.73}, "gap_eV": {"r²SCAN+rVV10": 4.41, "HSE06-D3(BJ)": 5.49}, "dipole_e_Å": 0.03, "other_bonds_since_the_reactants": "Zr115–Cl147 and Zr116–Cl146 formed, and Zr104–O132 parted"}, {"state": "saddle 2", "is": "a saddle", "energy_eV": -1.35, "lengths_Å": {"H139–Cl147": 1.53, "B145–O132": 1.31, "O133–H139": 1.29, "B145–Cl147": 4.77}, "angles_deg": {"O133–H139–Cl147": 175, "B145–Cl147–H139": 39, "Cl147–B145–O132": 75}, "imaginary_wavenumber_per_cm": 654, "stiff_vibrations_per_cm": [1422, 1606, 1785, 3739], "bonded_neighbours_Å": {"O132": "B145 1.31, Zr104 2.40", "O133": "H137 0.97, H143 1.10, Zr112 2.49", "H139": "Cl147 1.53", "B145": "O132 1.31, Cl148 1.78, Cl146 1.80", "Cl147": "H139 1.53, Zr115 3.00"}, "bader_charges_e": {"O132": -1.51, "O133": -1.27, "H139": 0.54, "B145": 2.17, "Cl147": -0.61}, "gap_eV": {"r²SCAN+rVV10": 4.42, "HSE06-D3(BJ)": 5.52}, "dipole_e_Å": -0.06, "other_bonds_since_the_reactants": "Zr115–Cl147, Zr116–Cl146 and O133–H143 formed, and O132–H143 parted"}, {"state": "the path's end", "is": "a minimum", "energy_eV": -1.54, "lengths_Å": {"H139–Cl147": 1.3, "B145–O132": 1.3, "O133–H139": 2.2, "B145–Cl147": 5.45}, "stiff_vibrations_per_cm": [1450, 1630, 2698, 3080, 3778], "bonded_neighbours_Å": {"O132": "B145 1.30, Zr104 2.22", "O133": "H137 0.97, H143 1.00, Zr112 2.37", "H139": "Cl147 1.30", "B145": "O132 1.30, Cl148 1.78, Cl146 1.81", "Cl147": "H139 1.30, Zr115 3.11"}, "bader_charges_e": {"O132": -1.52, "O133": -1.32, "H139": 0.38, "B145": 2.17, "Cl147": -0.37}, "gap_eV": {"r²SCAN+rVV10": 4.45, "HSE06-D3(BJ)": 5.54}, "dipole_e_Å": -0.09, "other_bonds_since_the_reactants": "Zr115–Cl147, Zr116–Cl146 and O133–H143 formed, and O132–H143 parted"}, {"state": "the surface after the step", "is": "a minimum", "lengths_Å": {"B145–O132": 1.3}, "stiff_vibrations_per_cm": [1450, 1626, 3246, 3780], "bonded_neighbours_Å": {"O132": "B145 1.30, Zr104 2.20", "O133": "H137 0.96, H143 0.99, Zr112 2.32", "B145": "O132 1.30, Cl148 1.77, Cl146 1.82"}, "bader_charges_e": {"O132": -1.52, "O133": -1.34, "B145": 2.18}, "gap_eV": {"r²SCAN+rVV10": 4.45, "HSE06-D3(BJ)": 5.54}, "band_edges_from_the_vacuum_eV": {"r²SCAN+rVV10": {"highest_filled": -6.84, "lowest_empty": -2.39}, "HSE06-D3(BJ)": {"highest_filled": -7.56, "lowest_empty": -2.02}}, "dipole_e_Å": -0.15, "other_bonds_since_the_reactants": "Zr116–Cl146 and O133–H143 formed, and O132–H143 parted"}, {"state": "the leaving gas", "is": "a molecule of HCl", "lengths_Å": {"H139–Cl147": 1.28}, "stiff_vibrations_per_cm": [2972], "bonded_neighbours_Å": {"H139": "Cl147 1.28", "Cl147": "H139 1.28"}, "bader_charges_e": {"H139": 0.29, "Cl147": -0.29}, "homo_lumo_gap_eV": {"r²SCAN+rVV10": 7.8, "HSE06-D3(BJ)": 8.31}}]}, "structures": {"about": "Positions in Å of the reacting groups and the atoms that hold them, with the vacuum along +z. The slab is periodic in its plane, so two bonded atoms may be printed a cell apart. The minima and saddles are r²SCAN+rVV10's.", "the path's start": "Zr104 7.71 2.05 14.77; Zr112 4.54 3.33 15.02; Zr115 5.07 7.30 15.19; Zr116 10.69 3.62 15.25; O132 7.56 2.30 17.06; O133 4.86 3.18 17.38; H137 4.16 2.73 17.86; H139 5.34 3.78 17.98; H143 6.59 2.26 17.16; B145 8.14 2.81 18.27; Cl146 9.95 3.24 18.02; Cl147 7.24 4.46 18.77; Cl148 7.96 1.63 19.65", "saddle 1": "Zr104 7.69 2.06 14.75; Zr112 4.54 3.34 15.04; Zr115 5.09 7.32 15.19; Zr116 10.70 3.63 15.21; O132 7.53 2.53 17.12; O133 5.00 3.21 17.32; H137 4.34 2.71 17.82; H139 5.33 4.02 17.92; H143 6.54 2.58 17.27; B145 8.25 2.66 18.26; Cl146 9.87 3.38 18.19; Cl147 6.25 5.21 18.85; Cl148 7.69 2.00 19.77", "saddle 2": "Zr104 7.70 2.09 14.81; Zr112 4.55 3.35 14.96; Zr115 5.08 7.31 15.27; Zr116 10.72 3.63 15.22; O132 7.66 3.10 16.98; O133 5.31 3.81 17.29; H137 4.96 3.25 18.00; H139 5.07 5.03 17.64; H143 6.36 3.53 17.17; B145 8.35 3.39 18.05; Cl146 10.15 3.47 18.08; Cl147 4.69 6.43 18.12; Cl148 7.59 3.79 19.61", "the path's end": "Zr104 7.70 2.06 14.83; Zr112 4.53 3.33 15.01; Zr115 5.06 7.30 15.21; Zr116 10.70 3.60 15.24; O132 7.68 2.69 16.97; O133 5.16 3.46 17.30; H137 4.71 2.82 17.86; H139 4.95 5.59 17.82; H143 6.11 3.17 17.26; B145 8.35 2.87 18.06; Cl146 10.08 3.42 18.08; Cl147 4.54 6.76 18.23; Cl148 7.66 2.65 19.68"}, "notes_on_the_results": {"doubts": ["By the path's end, O132–H143 parted too. The equation doesn't show that, and the energies include it.", "At saddle 1 none of the step's own bonds is clearly forming or breaking: each is either well beyond a bond's length or little changed by the unstable mode, in which Cl147 moves most. So it's either a very loose saddle or that of another motion on the way, such as a group's turning. Values that rest on it are this path's, and a better path may lie lower.", "This path's product lies 0.7 eV above the lowest that was found in r²SCAN+rVV10, so the rise to it is this path's alone, and the step's may be far lower."]}, "run_times": ["search for the step's paths with the learned potential PET-MAD and D3(BJ) (148 atoms): 9,060 s on 16 vCPUs (AMD EPYC).", "first guesses at the step's saddles with the learned potential PET-MAD and D3(BJ) (148 atoms): 369 s on 16 vCPUs (Intel Xeon).", "searches for saddles and their ends with a learned potential, and not DFT, 3 runs (148 atoms): 27 to 830 s each on one shared H100.", "turning groups about their bonds, with no energies: 4 s on 4 vCPUs (Intel Xeon).", "relaxations with a learned potential, and not DFT, 2 runs (146 to 148 atoms): 29 to 44 s each on one shared H100.", "checks of the proposed structures with the learned potential PET-MAD and D3(BJ), 2 runs (148 atoms): 79 to 666 s each on 8 vCPUs (AMD EPYC).", "r²SCAN+rVV10 relaxation in VASP, with the learned potential PET-MAD choosing the steps, 11 runs (144 to 148 atoms): 466 to 1,097 s each on 32 vCPUs (AMD EPYC, Intel Xeon).", "r²SCAN+rVV10 single point in VASP, after a rough start in RPBE, 21 runs (144 to 148 atoms): 373 to 659 s each on 32 vCPUs (AMD EPYC, Intel Xeon).", "r²SCAN+rVV10 relaxation of a molecule in VASP, with the learned potential PET-MAD choosing the steps, 3 runs (2 to 4 atoms): 66 to 182 s each on 8 vCPUs (AMD EPYC).", "r²SCAN+rVV10 single point of a molecule in VASP, after a rough start in RPBE, 3 runs (2 to 4 atoms): 105 to 152 s each on 8 vCPUs (AMD EPYC, Intel Xeon).", "r²SCAN+rVV10 search for saddles and their ends in VASP, with the learned potential PET-MAD choosing the steps, 6 runs (148 atoms): 8,596 to 24,142 s each on 32 vCPUs (AMD EPYC).", "search for the lowest product with the learned potential PET-MAD and D3(BJ) (148 atoms): 1,125 s on 16 vCPUs (AMD EPYC).", "rev-vdW-DF2 single point in VASP, after a rough start in RPBE, 13 runs (144 to 148 atoms): 204 to 5,159 s each on 16 vCPUs (AMD EPYC, Intel Xeon).", "RPBE single point in VASP, after a rough start in RPBE, 13 runs (144 to 148 atoms): 183 to 5,083 s each on 16 vCPUs (AMD EPYC, Intel Xeon).", "HSE06-D3(BJ) single point in VASP, after a rough start in RPBE, 13 runs (144 to 148 atoms): 959 to 2,146 s each on 32 vCPUs (AMD EPYC, Intel Xeon).", "rev-vdW-DF2 single point of a molecule in VASP, after a rough start in RPBE, 3 runs (2 to 4 atoms): 28 to 46 s each on 8 vCPUs (AMD EPYC, Intel Xeon).", "RPBE single point of a molecule in VASP, after a rough start in RPBE, 3 runs (2 to 4 atoms): 14 to 21 s each on 8 vCPUs (AMD EPYC, Intel Xeon).", "HSE06-D3(BJ) single point of a molecule in VASP, after a rough start in RPBE, 3 runs (2 to 4 atoms): 18 to 34 s each on 8 vCPUs (AMD EPYC, Intel Xeon).", "r²SCAN+rVV10 force constants by finite differences in VASP, 12 runs (144 to 148 atoms): 6,768 to 15,902 s each on 32 vCPUs (AMD EPYC, Intel Xeon).", "r²SCAN+rVV10 force constants by finite differences in VASP, 3 runs (2 to 4 atoms): 182 to 737 s each on 8 vCPUs (AMD EPYC)."]}